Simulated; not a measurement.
{"formula": "Cd4ZnTe5", "space_group": "R3m", "property": "point defect", "of": {"defect": "interstitial Cd"}, "method": {"name": "HSE06 supercell at one k-point, with the atoms held where r²SCAN+rVV10 left them after a search in PBEsol, and corrected for its size", "program": "VASP 6.6.1, with our DFT code for the band gap and the permittivities, and pydefect 0.10.1 for the correction", "known_error": "This sort of defect wasn't checked systematically, but donors' levels deeper than 0.1 eV were 0.3 eV from measured ones on average, and anion vacancies' 0.5 eV."}, "notes": ["Charges from +2 to −2 were calculated, in a supercell of 70 atoms whose images lie 12.0 Å apart. There, at one mean-value k-point, away from Γ, VASP relaxed twelve defect structures with PBEsol, and then, with r²SCAN+rVV10, the best at each charge that the defect held. A relaxation stops, often at its first step in the second functional, once it is predicted to gain under 4 meV more in the first or 8 meV in the second, and that gain is counted. One that runs out of steps may have up to 50 meV left. The size correction (after Kumagai and Oba) uses a static permittivity of 10.5 to 10.7 by axis.", "Each charge's spin was chosen at a k-point that splits degenerate levels, and in PBEsol unless another came close there, so a higher one may be the true one. Only its likeliest places were calculated, so a lower one may have been missed. Only the nearest neighbours are listed, so longer bonds may be left out.", "The remaining notes are on the crystal's structure and ground state.", "Without spin–orbit coupling, a narrow gap in r²SCAN+rVV10 of a compound of Sb, Te, Hg or Tl can be too wide as well as too narrow.", "With spin–orbit coupling a gap in r²SCAN+rVV10 is usually too narrow, so it needn't be nearer the real one than the gap without."], "caution": "Some of these results are doubtful; see the notes after them.", "values": {"host_band_gap_eV": 1.57, "stable_charges": [2, 1, 0], "transition_levels": [{"charges": "+2/+1", "above_valence_band_eV": 1.24, "below_conduction_band_eV": 0.33}, {"charges": "+1/0", "above_valence_band_eV": 1.33, "below_conduction_band_eV": 0.24}]}, "structure": {"cell": {"a": 4.543, "c": 55.94}, "sites": [["Cd", "3a", 0, 0, 0], ["Cd", "3a", 0, 0, 0.1969], ["Cd", "3a", 0, 0, 0.4015], ["Cd", "3a", 0, 0, 0.5985], ["Zn", "3a", 0, 0, 0.7997], ["Te", "3a", 0, 0, 0.1465], ["Te", "3a", 0, 0, 0.3512], ["Te", "3a", 0, 0, 0.5482], ["Te", "3a", 0, 0, 0.7526], ["Te", "3a", 0, 0, 0.9497]], "relaxed_in": "r²SCAN+rVV10", "starting_structure": "a calculated one from the Alexandria database"}, "ground_state": {"method": "r²SCAN+rVV10", "program": "our DFT code", "energy_above_hull_meV_per_atom": 14, "magnetic_order": "none"}, "notes_on_the_results": {"notes": ["VASP then ran HSE06 on three of the defect's structures and on the perfect cell, with the atoms held. Those are the states that were stable in r²SCAN or might become so, and the hybrid hasn't tested any other charge. The valence-band top is the perfect cell's highest level, moved by r²SCAN's step from its k-point to the true top, and the gap of 1.6 eV is HSE06's by our DFT code. These values leave out spin–orbit coupling, which narrows the ground state's gap by 0.26 eV.", "As the Fermi level rises through the gap, the defect's charge goes from +2 to +1, then 0. (+2/+1) lies 1.24 eV above the valence-band top and 0.33 eV below the conduction-band bottom. (+1/0) lies 1.33 eV above the valence-band top and 0.24 eV below the conduction-band bottom. No negative state was found to be stable in the gap.", "Counting from the valence-band top, the study from r²SCAN+rVV10's energies, in the same gap, has (+2/+1) at 1.10 eV; (+1/0) at 1.17 eV.", "At a charge of +2, it has 4 Te at 2.85 to 2.89 Å, 3 Cd at 3.27 Å and 3 Zn at 3.26 to 3.29 Å. At a charge of +1, with one unpaired electron and 34% of the atoms' spin on one Cd, it has 4 Te at 2.95 Å, 3 Zn at 3.16 to 3.21 Å and 3 Cd at 3.25 to 3.28 Å. At a charge of 0, it has 3 Zn at 2.74 to 3.11 Å, 4 Te at 3.01 to 3.09 Å and 3 Cd at 3.31 to 3.47 Å.", "The charge +1 is stable by only 0.05 eV, which is within this method's error, so it may not be stable at all."]}, "run_times": {"this_property": ["Our DFT code, r²SCAN single point, 2 runs (10 atoms): 5 s (25 k-points) and 25 s (128 k-points) on 4 vCPUs.", "Our DFT code, r²SCAN single point with band energies (10 atoms, 25 k-points, bands at 35 k-points): 5 s on 16 vCPUs (AMD EPYC).", "Our DFT code, r²SCAN single point with band energies, 2 runs (10 atoms): 9 s (64 k-points, bands at 4 k-points) and 12 s (25 k-points, bands at 7 k-points) on 4 vCPUs (Intel Xeon 6975P-C).", "Our DFT code, HSE06 single point with band energies (10 atoms, 49 k-points, bands at 1 k-point): 85 s on 16 vCPUs (AMD EPYC).", "Our DFT code, r²SCAN DFPT Γ-point phonons, permittivity and Born charges with their ground state (10 atoms, 100 k-points, 200-point k-mesh for the density and further k-points of its own for the field's response): 9 s on one H100 GPU.", "pydefect, finite-size charge corrections, 15 runs: 2 to 3 s each on 4 vCPUs, summing to 35 s.", "Its runs, timed or not, include those on the perfect crystal, and the semilocal search for the defect's structures."]}}